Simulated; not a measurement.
{"formula": "C8H22Al2F2N2O8P2", "space_group": "P-1", "property": "phonon spectrum", "method": {"name": "harmonic phonons by finite displacements in r²SCAN+rVV10", "program": "The DFT code for the forces and phonopy 4.13 for the interpolation, with our own scripts for the force constants and sums", "known_error": "In our tests of r²SCAN on insulators without moments, the highest optical frequency at Γ, without any longitudinal shift, was typically 1.3% from the measured one (91 crystals) and the entropy at 298 K 1.2% (62), with nine in ten within about 6 and 4%, but one soft polar mode was 30% too low."}, "notes": ["The force constants are from frozen waves at 8 distinct wavevectors, on a superlattice that is at least 9 Å across.", "The LO–TO splitting is from Born charges and ε∞ found by perturbation theory with r²SCAN.", "The sums over the modes are given whether or not the crystal survives to each temperature, and leave out anharmonicity and thermal expansion.", "An instability between the calculated wavevectors could be missed, as could a weak one to a uniform strain.", "The Debye temperature is that of a Debye spectrum with the same mean frequency, and can lie far from the usual one, which rests on the sound waves.", "The dispersion's lines are in the reciprocal axes of the conventional cell, and run from Γ up to the wave that doubles the primitive cell. A point with * is interpolated, which is least sure for the lowest branches, and can make a real mode imaginary. At ζ = 0 the longitudinal modes have their shift for that direction. On a superlattice under 10 Å across, a low mode with * can be off by half or more, as one was in our test of HfVGe. Only the lowest and the highest modes are listed, and … stands for the rest.", "Wavevectors q are in the reciprocal axes of the conventional cell.", "The remaining notes are on the crystal's structure and ground state.", "The gap in r²SCAN+rVV10 is typically 20 to 30% too narrow, by our tests."], "caution": "Some of these results are doubtful; see the notes after them.", "structure": {"cell": {"a": 4.975, "b": 9.104, "c": 10.513, "alpha": 64.81, "beta": 85.12, "gamma": 77.54}, "sites": [["N", "2i", 0.0476, 0.3635, 0.1926], ["H", "2i", 0.1058, 0.7023, 0.7986], ["H", "2i", -0.0358, 0.1468, 0.4624], ["H", "2i", 0.138, 0.5941, 0.0589], ["H", "2i", 0.1743, 0.2183, 0.5413], ["H", "2i", 0.1958, 0.5169, 0.5449], ["H", "2i", 0.2181, 0.413, 0.929], ["H", "2i", 0.2311, 0.4499, 0.3107], ["H", "2i", 0.2403, 0.2967, 0.1816], ["H", "2i", 0.2342, 0.3872, 0.7258], ["H", "2i", 0.3195, 0.1374, 0.4186], ["H", "2i", 0.3756, 0.5698, 0.6505], ["Al", "2i", 0.2938, 0.8835, 0.1769], ["C", "2i", 0.0114, 0.48, 0.9363], ["C", "2i", 0.0644, 0.3831, 0.3269], ["C", "2i", 0.1362, 0.2105, 0.4441], ["C", "2i", 0.2013, 0.5156, 0.6486], ["P", "2i", 0.2981, 0.8983, 0.8746], ["O", "2i", 0.0186, 0.0513, 0.1413], ["O", "2i", 0.3701, 0.8353, 0.032], ["O", "2i", 0.4031, 0.7628, 0.8262], ["O", "2i", 0.4202, 0.0545, 0.7903], ["F", "2i", 0.23, 0.715, 0.3131]], "relaxed_in": "r²SCAN+rVV10", "starting_structure": "a measured one from the Crystallography Open Database"}, "values": {"has_imaginary_modes": null, "highest_frequency_cm-1": 3148, "optical_frequencies_at_gamma_cm-1": [40, 52, 57, 72, 76, 82, 83, 97, 100, 104, 109, 120, 128, 134, 145, 147, 152, 171, 179, 184, 201, 217, 221, 226, 239, 240, 245, 251, 253, 270, 281, 324, 346, 362, 380, 383, 390, 412, 416, 418, 430, 454, 459, 471, 499, 510, 521, 529, 548, 579, 651, 716, 721, 746, 796, 805, 808, 826, 844, 921, 924, 941, 941, 953, 955, 964, 997, 1039, 1043, 1050, 1054, 1058, 1062, 1068, 1074, 1091, 1120, 1128, 1148, 1164, 1164, 1187, 1188, 1196, 1248, 1278, 1323, 1329, 1357, 1363, 1382, 1384, 1392, 1393, 1407, 1412, 1430, 1458, 1462, 1465, 1469, 1471, 1476, 1493, 1495, 1498, 1503, 1507, 1509, 1521, 1532, 1627, 1630, 2985, 2985, 3015, 3015, 3041, 3041, 3047, 3049, 3060, 3068, 3078, 3078, 3092, 3095, 3107, 3126, 3128, 3129, 3131, 3132, 3147, 3148], "frequencies_at_zone_boundary_cm-1": {"q = (0, 0, 1/2)": [16, 24, 42, 49, 55, 56, 57, 70, 75, 84, 91, 104, 106, 116, 122, 126, 134, 138, 145, 156, 166, 183, 188, 209, 213, 220, 228, 237, 239, 242, 250, 259, 275, 276, 328, 349, 363, 378, 383, 391, 411, 416, 417, 430, 453, 460, 474, 501, 509, 520, 530, 548, 586, 653, 716, 725, 747, 796, 809, 812, 826, 844, 921, 926, 937, 946, 951, 959, 960, 998, 1039, 1043, 1050, 1055, 1058, 1061, 1067, 1075, 1093, 1128, 1141, 1155, 1164, 1166, 1185, 1194, 1198, 1248, 1278, 1323, 1329, 1355, 1366, 1381, 1386, 1386, 1397, 1408, 1411, 1430, 1460, 1462, 1463, 1468, 1474, 1475, 1492, 1495, 1496, 1504, 1508, 1511, 1522, 1533, 1627, 1630, 2985, 2985, 3015, 3015, 3041, 3042, 3048, 3048, 3060, 3068, 3077, 3078, 3092, 3095, 3107, 3126, 3128, 3129, 3132, 3132, 3147, 3148], "q = (0, 1/2, 0)": [33, 42, 43, 48, 59, 68, 68, 71, 72, 82, 90, 98, 101, 113, 123, 128, 132, 134, 149, 150, 162, 181, 197, 203, 216, 221, 229, 235, 240, 244, 249, 262, 275, 276, 326, 346, 362, 380, 381, 392, 410, 417, 417, 432, 448, 465, 470, 504, 514, 518, 527, 549, 584, 658, 716, 728, 745, 797, 806, 813, 826, 844, 920, 926, 937, 946, 952, 958, 962, 997, 1040, 1043, 1052, 1055, 1057, 1062, 1063, 1076, 1090, 1117, 1134, 1162, 1173, 1178, 1185, 1193, 1195, 1247, 1279, 1323, 1329, 1356, 1364, 1382, 1384, 1392, 1393, 1406, 1414, 1430, 1457, 1462, 1465, 1469, 1471, 1475, 1494, 1496, 1497, 1503, 1508, 1510, 1521, 1533, 1627, 1630, 2985, 2985, 3015, 3015, 3042, 3046, 3047, 3049, 3061, 3069, 3077, 3080, 3092, 3095, 3107, 3126, 3128, 3129, 3131, 3133, 3147, 3148], "q = (0, 1/2, 1/2)": [43, 43, 44, 50, 59, 60, 73, 74, 76, 79, 94, 95, 109, 110, 121, 126, 133, 134, 148, 152, 152, 191, 194, 199, 219, 219, 228, 234, 236, 247, 251, 257, 272, 281, 328, 346, 364, 377, 380, 392, 413, 417, 419, 432, 446, 467, 468, 505, 514, 519, 529, 549, 595, 656, 716, 724, 742, 797, 805, 812, 826, 844, 921, 924, 941, 941, 953, 957, 962, 998, 1039, 1043, 1051, 1056, 1057, 1062, 1063, 1078, 1092, 1125, 1130, 1163, 1164, 1183, 1188, 1189, 1197, 1249, 1278, 1323, 1329, 1356, 1365, 1382, 1386, 1387, 1397, 1406, 1413, 1430, 1459, 1462, 1462, 1469, 1474, 1474, 1493, 1495, 1496, 1503, 1509, 1510, 1522, 1532, 1627, 1630, 2985, 2986, 3015, 3015, 3041, 3047, 3048, 3050, 3059, 3070, 3077, 3081, 3092, 3095, 3107, 3126, 3128, 3129, 3131, 3132, 3147, 3148], "q = (1/2, 0, 1/2)": [43, 55, 57, 64, 68, 74, 82, 88, 94, 109, 109, 117, 122, 125, 132, 140, 152, 162, 163, 181, 184, 192, 198, 217, 228, 230, 236, 240, 248, 255, 257, 279, 282, 286, 306, 320, 351, 375, 379, 387, 407, 415, 428, 446, 457, 458, 480, 505, 520, 526, 534, 560, 568, 654, 673, 739, 746, 802, 812, 818, 827, 845, 921, 925, 944, 953, 953, 957, 962, 994, 1039, 1052, 1054, 1054, 1060, 1064, 1072, 1088, 1121, 1123, 1130, 1144, 1150, 1164, 1184, 1187, 1194, 1244, 1276, 1319, 1332, 1346, 1359, 1380, 1390, 1394, 1396, 1410, 1411, 1426, 1461, 1461, 1466, 1468, 1468, 1480, 1487, 1491, 1492, 1499, 1502, 1510, 1523, 1532, 1621, 1624, 2988, 3002, 3015, 3017, 3047, 3047, 3052, 3063, 3068, 3071, 3079, 3080, 3092, 3094, 3108, 3127, 3128, 3129, 3132, 3133, 3147, 3147], "q = (1/2, 0, 0)": [44, 59, 60, 68, 68, 77, 82, 83, 90, 100, 109, 118, 121, 125, 137, 138, 150, 161, 178, 183, 188, 193, 194, 201, 228, 230, 235, 243, 246, 258, 262, 272, 280, 289, 306, 321, 350, 375, 381, 388, 407, 416, 427, 447, 458, 458, 476, 504, 522, 527, 534, 561, 569, 653, 672, 741, 747, 802, 813, 816, 828, 844, 921, 926, 945, 949, 956, 957, 962, 993, 1039, 1052, 1054, 1054, 1060, 1064, 1070, 1087, 1122, 1123, 1132, 1143, 1152, 1161, 1180, 1189, 1195, 1244, 1275, 1318, 1332, 1348, 1357, 1382, 1388, 1394, 1396, 1411, 1412, 1427, 1460, 1460, 1468, 1468, 1469, 1478, 1487, 1490, 1492, 1502, 1502, 1509, 1523, 1532, 1621, 1625, 2986, 3005, 3015, 3017, 3047, 3047, 3052, 3063, 3068, 3070, 3079, 3081, 3092, 3094, 3108, 3127, 3129, 3129, 3132, 3133, 3147, 3148], "q = (1/2, 1/2, 1/2)": [46, 54, 59, 61, 64, 71, 81, 89, 92, 106, 108, 113, 125, 133, 138, 144, 152, 155, 165, 181, 182, 194, 204, 210, 224, 233, 234, 240, 245, 254, 261, 277, 285, 286, 309, 315, 352, 375, 380, 386, 408, 417, 429, 446, 454, 461, 476, 506, 521, 525, 535, 561, 567, 656, 673, 738, 746, 802, 814, 817, 826, 845, 920, 927, 944, 949, 957, 958, 960, 994, 1037, 1052, 1055, 1055, 1061, 1063, 1069, 1088, 1118, 1126, 1127, 1144, 1151, 1164, 1183, 1187, 1195, 1246, 1276, 1319, 1332, 1347, 1359, 1380, 1390, 1394, 1397, 1410, 1412, 1427, 1460, 1461, 1466, 1469, 1470, 1478, 1487, 1487, 1495, 1498, 1502, 1512, 1523, 1533, 1621, 1624, 2987, 3002, 3016, 3016, 3047, 3047, 3052, 3063, 3068, 3070, 3079, 3081, 3092, 3094, 3108, 3127, 3128, 3130, 3132, 3133, 3147, 3147], "q = (1/2, 1/2, 0)": [49, 51, 58, 62, 69, 73, 85, 85, 90, 103, 104, 116, 125, 133, 136, 146, 147, 154, 180, 182, 189, 190, 194, 205, 220, 232, 235, 245, 251, 253, 266, 270, 278, 287, 311, 317, 350, 375, 382, 387, 408, 413, 427, 446, 456, 461, 478, 505, 521, 525, 535, 562, 567, 654, 672, 738, 747, 802, 812, 819, 827, 844, 921, 924, 945, 953, 954, 955, 964, 993, 1037, 1051, 1055, 1056, 1061, 1063, 1070, 1086, 1121, 1127, 1127, 1144, 1151, 1162, 1182, 1190, 1194, 1245, 1275, 1319, 1332, 1346, 1358, 1383, 1388, 1394, 1396, 1410, 1412, 1427, 1460, 1461, 1466, 1470, 1470, 1476, 1484, 1488, 1495, 1502, 1503, 1508, 1523, 1532, 1622, 1624, 2987, 3002, 3016, 3016, 3047, 3047, 3052, 3063, 3068, 3070, 3080, 3080, 3092, 3094, 3108, 3127, 3129, 3129, 3132, 3133, 3147, 3148]}, "dispersion_cm-1": {"(ζ, 0, 0)": {"ζ = 0": [0, 0, 0, 40, 52, 57, 71, 76, 82, 83, 97, 100, 104, 115, 120, 128, 135, "…", 3129, 3131, 3132, 3147, 3148], "ζ = 1/4*": [28, 43, 46, 56, 68, 72, 79, 84, 90, 94, 97, 116, 117, 119, 130, "…", 3129, 3131, 3133, 3147, 3148], "ζ = 1/2": [44, 59, 60, 68, 68, 77, 82, 83, 90, 100, 109, 118, 121, 125, 137, "…", 3129, 3132, 3133, 3147, 3147]}, "(0, ζ, 0)": {"ζ = 0": [0, 0, 0, 40, 52, 57, 71, 76, 83, 84, 97, 100, 104, 109, 120, 128, 141, "…", 3129, 3131, 3133, 3147, 3148], "ζ = 1/4*": [21, 25, 42, 44, 52, 58, 67, 71, 79, 83, 94, 103, 107, 108, 122, "…", 3129, 3131, 3133, 3147, 3148], "ζ = 1/2": [33, 41, 43, 48, 59, 68, 68, 71, 71, 82, 91, 98, 101, 113, 123, "…", 3129, 3131, 3133, 3147, 3148]}, "(0, 0, ζ)": {"ζ = 0": [0, 0, 0, 40, 52, 57, 71, 76, 83, 89, 98, 100, 104, 109, 120, 128, 135, "…", 3129, 3131, 3132, 3147, 3148], "ζ = 1/4*": [11, 16, 37, 42, 51, 55, 65, 76, 78, 84, 94, 102, 105, 113, 121, "…", 3129, 3131, 3132, 3147, 3148], "ζ = 1/2": [16, 24, 42, 49, 55, 56, 57, 70, 75, 84, 91, 104, 106, 116, 122, "…", 3129, 3131, 3132, 3147, 3148]}}, "density_of_states": {"bin_width_cm-1": 200, "percent_of_modes": [17, 12, 9, 3, 9, 12, 7, 12, 1, 0, 0, 0, 0, 0, 1, 15]}, "mean_frequency_cm-1": 1135, "mean_frequency_by_element_cm-1": {"N": 796, "H": 1694, "Al": 488, "C": 795, "P": 649, "O": 518, "F": 287}, "debye_temperature_of_the_mean_frequency_K": 2177, "widest_gap_cm-1": 1355, "branch_groups": [{"branches": 34, "range_cm-1": [0, 289], "kinetic_energy_percent": {"O": 25, "C": 25, "H": 22, "F": 13}}, {"branches": 3, "range_cm-1": [306, 364], "kinetic_energy_percent": {"O": 38, "C": 21, "Al": 13, "H": 11}}, {"branches": 3, "range_cm-1": [372, 396], "kinetic_energy_percent": {"O": 46, "C": 17, "Al": 15, "H": 15}}, {"branches": 7, "range_cm-1": [404, 493], "kinetic_energy_percent": {"O": 42, "C": 20, "H": 17, "Al": 10}}, {"branches": 6, "range_cm-1": [499, 603], "kinetic_energy_percent": {"O": 44, "C": 16, "Al": 11, "H": 11, "P": 10}}, {"branches": 1, "range_cm-1": [633, 662], "kinetic_energy_percent": {"O": 51, "P": 32}}, {"branches": 3, "range_cm-1": [672, 750], "kinetic_energy_percent": {"O": 40, "Al": 31, "P": 26}}, {"branches": 3, "range_cm-1": [796, 820], "kinetic_energy_percent": {"Al": 31, "H": 30, "F": 30}}, {"branches": 1, "range_cm-1": [826, 828], "kinetic_energy_percent": {"C": 37, "N": 30, "H": 30}}, {"branches": 1, "range_cm-1": [844, 845], "kinetic_energy_percent": {"C": 43, "H": 29, "N": 28}}, {"branches": 2, "range_cm-1": [920, 927], "kinetic_energy_percent": {"H": 57, "C": 34}}, {"branches": 5, "range_cm-1": [937, 964], "kinetic_energy_percent": {"H": 70, "C": 26}}, {"branches": 1, "range_cm-1": [993, 998], "kinetic_energy_percent": {"H": 73, "C": 15, "N": 10}}, {"branches": 17, "range_cm-1": [1037, 1198], "kinetic_energy_percent": {"O": 34, "C": 25, "H": 22, "P": 12}}, {"branches": 1, "range_cm-1": [1244, 1249], "kinetic_energy_percent": {"H": 54, "C": 37}}, {"branches": 1, "range_cm-1": [1275, 1279], "kinetic_energy_percent": {"H": 73, "C": 21}}, {"branches": 2, "range_cm-1": [1318, 1332], "kinetic_energy_percent": {"H": 84, "C": 14}}, {"branches": 2, "range_cm-1": [1346, 1366], "kinetic_energy_percent": {"H": 70, "C": 28}}, {"branches": 4, "range_cm-1": [1380, 1398], "kinetic_energy_percent": {"H": 79, "C": 17}}, {"branches": 2, "range_cm-1": [1406, 1414], "kinetic_energy_percent": {"H": 80, "C": 19}}, {"branches": 1, "range_cm-1": [1426, 1430], "kinetic_energy_percent": {"H": 72, "C": 27}}, {"branches": 12, "range_cm-1": [1457, 1513], "kinetic_energy_percent": {"H": 94}}, {"branches": 1, "range_cm-1": [1521, 1523], "kinetic_energy_percent": {"H": 86}}, {"branches": 1, "range_cm-1": [1532, 1533], "kinetic_energy_percent": {"H": 86}}, {"branches": 2, "range_cm-1": [1621, 1630], "kinetic_energy_percent": {"H": 96}}, {"branches": 4, "range_cm-1": [2985, 3017], "kinetic_energy_percent": {"H": 95}}, {"branches": 6, "range_cm-1": [3041, 3071], "kinetic_energy_percent": {"H": 95}}, {"branches": 2, "range_cm-1": [3077, 3082], "kinetic_energy_percent": {"H": 92}}, {"branches": 2, "range_cm-1": [3092, 3095], "kinetic_energy_percent": {"H": 91}}, {"branches": 1, "range_cm-1": [3107, 3108], "kinetic_energy_percent": {"H": 90}}, {"branches": 5, "range_cm-1": [3126, 3133], "kinetic_energy_percent": {"H": 91}}, {"branches": 2, "range_cm-1": [3147, 3148], "kinetic_energy_percent": {"H": 91}}], "zero_point_energy_meV_per_atom": 211.1, "vibrational_free_energy_meV_per_atom": {"50 K": 211, "100 K": 210, "200 K": 204, "298 K": 194, "600 K": 146, "1000 K": 45}, "vibrational_entropy_J_per_K_mol_atoms": {"50 K": 1.3, "100 K": 3.5, "200 K": 7.5, "298 K": 11.0, "600 K": 19.7, "1000 K": 28.6}, "isochoric_heat_capacity_J_per_K_mol_atoms": {"50 K": 2.1, "100 K": 4.4, "200 K": 7.4, "298 K": 9.8, "600 K": 15.4, "1000 K": 19.3}, "isochoric_specific_heat_at_298_K_J_per_g_K": 1.05, "mean_on_site_force_constant_N_per_m": {"N": 896, "H": 231, "Al": 493, "C": 832, "P": 1058, "O": 380, "F": 163}, "rms_displacement_along_one_axis_at_298_K_Å": null, "rms_displacement_along_one_axis_at_0_K_Å": null, "rms_displacement_by_axis_at_298_K_Å": null}, "ground_state": {"method": "r²SCAN+rVV10", "program": "dft", "energy_above_hull_meV_per_atom": 66, "magnetic_order": "none"}, "notes_on_the_results": {"notes": ["The mode of 16 cm⁻¹ at q = (0, 0, 1/2) is within the calculation's noise of zero, and so might be imaginary.", "The optical frequencies at Γ are without the shift of the longitudinal modes, which takes none above the highest.", "The zone's boundary is listed only where a wave doubles the cell. The softest mode there has 34% of its kinetic energy on O, 16% on P, 15% on C and 14% on Al.", "A mode at Γ or on the zone's boundary is too soft, beside the calculation's noise, to be sure of its frequency or that it's real, so the displacements are unsettled and may be far off, and the sums at 50 to 200 K are less sure than the rest.", "The remaining notes are on the crystal's structure and ground state.", "Its volume ends 5% smaller than in the measured structure from which it began. The calculation leaves out thermal and zero-point expansion."]}, "run_times": {"this_property": ["r²SCAN+rVV10 single point, 622 runs: from 6 s (46 atoms, 32 k-points) to 48 s (92 atoms, 16 k-points) on 16 vCPUs, summing to 3.7 h.", "r²SCAN DFPT permittivity and Born charges with their ground state (46 atoms, 30 k-points, further k-points of its own for the field's response): 30 s on 16 vCPUs (Intel Xeon).", "phonopy, phonon spectrum and thermal properties from given force constants (46 atoms): 24 s on 4 vCPUs (AMD EPYC).", "phonopy, phonon density of states from given force constants (46 atoms): 9 s on 4 vCPUs (AMD EPYC).", "phonopy, phonon dispersion from given force constants (46 atoms): 2 s on 4 vCPUs (AMD EPYC).", "Together these used 59 vCPU-hours."]}}